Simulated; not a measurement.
{"formula": "ZnSnAs2", "space_group": "I-42d", "property": "sound speeds, the Debye temperature, and rough estimates of the thermal conductivity", "method": {"name": "Christoffel's equation for sound, starting from the crystal as relaxed in revPBE", "program": "dft", "run_in": "revPBE", "by_quantity": ["Debye temperature, longitudinal speed of sound, transverse speed of sound: revPBE, from the elastic constants"], "in_general": "The elastic constants, from strained cells in the ground state's own method, give the speeds and the Debye temperature. Cahill's model gives the conductivity of a glass, and Slack's formula a rough one for the crystal, with no scattering calculated and the anharmonicity guessed from Poisson's ratio. In our test on 51 measured crystals, with r²SCAN's elastic constants, Slack's was typically off by a factor of 2.6, either way. The ground state's own program gives the stresses. Our own scripts fit the elastic constants to them, and apply the published formulas."}, "values": {"longitudinal_sound_speed_of_a_polycrystal_in_km/s": 4.15, "shear_sound_speed_of_a_polycrystal_in_km/s": 2.4, "Debye_mean_of_the_sound_speeds_in_km/s": 2.64, "highest_sound_speed_in_any_direction_in_km/s": 4.42, "lowest_sound_speed_in_any_direction_in_km/s": 1.96, "acoustic_impedance_of_a_polycrystal_in_MRayl": 21.4, "Debye_temperature_from_the_elastic_constants_in_K": 262, "least_lattice_thermal_conductivity_at_300_K_by_Cahill's_model_in_W/(m_K)": 0.53, "lattice_thermal_conductivity_at_300_K_by_Slack's_formula_in_W/(m_K)": null}, "structure": {"cell": {"a": 5.987, "c": 12.009}, "sites": [["Zn", "4a", 0, 0, 0], ["Sn", "4b", 0, 0, 0.5], ["As", "8d", 0.2276, 0.25, 0.125]], "relaxed_in": "revPBE", "starting_structure": "a measured one from the Crystallography Open Database"}, "notes_on_the_results": {"notes": ["Sound, from the elastic constants by the DFT code's revPBE: in a polycrystal 4.15 km/s lengthwise and 2.40 in shear, from a bulk modulus of 49.2 GPa, a shear modulus of 29.7 GPa and a density of 5.15 g/cm³. Its acoustic impedance is 21.4 MRayl.", "The three waves' speeds in km/s are 3.82, 2.73 and 2.73 along a; 3.87, 2.73 and 2.73 along c. Over all directions they range from 1.96 to 4.42.", "Debye temperature: 262 K, from a mean speed of 2.64 km/s, which is over the single crystal's directions and weights the slowest waves most.", "Cahill's model gives 0.53 W/(m K) at 300 K for the conductivity that its lattice would have as a glass, which is roughly the least that it could have.", "In revPBE it is a metal, whose electrons carry and scatter heat, so Slack's estimate is left out."]}, "run_times": {"this_calculation": ["revPBE relaxation in a fixed cell for the elastic constants, 4 runs (8 atoms, 12×12×12 k-mesh): from 1.8 min (6 steps) to 5.7 min (5 steps) on 16 vCPUs (Intel Xeon), summing to 12 min."]}}